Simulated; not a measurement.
{"formula": "Sc3Al3C", "space_group": "Fd-3m", "property": "magnetic ground state among collinear orders", "method": {"name": "r²SCAN", "program": "dft", "known_error": "On metals with no moment on V to Ni or in an f shell in our tests, it told rightly whether a magnet has a net moment or is an antiferromagnet in 4 of 7, gave moments to 7 of 18 that have no magnetic order, and made weak magnets' moments several times too large. Its competing phases and elements may have used any of our builds. Put on one zero, their energies agreed within 0.13 meV per atom in nine of ten, but about one magnetic run in fifty ended in another state."}, "values": {"magnetic_order": "none", "kind_of_order_is_decided_in_this_method": true, "net_moment_μB_per_formula_unit": 0.0}, "structure": {"origin_choice": 2, "cell": {"a": 12.36}, "sites": [["Sc", "48f", 0.4325, 0.125, 0.125], ["Al", "16c", 0, 0, 0], ["Al", "32e", 0.2066, 0.2066, 0.2066], ["C", "16d", 0.5, 0.5, 0.5]], "relaxed_in": "r²SCAN", "starting_structure": "a calculated one from the Alexandria database"}, "ground_state": {"method": "r²SCAN", "program": "dft", "energy_above_hull_meV_per_atom": 68}, "notes_on_the_results": {"notes": ["No lower state came from starting with parallel or opposed spins."]}}